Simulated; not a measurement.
{"formula": "TaV5C6", "space_group": "C2/m", "property": "orbital make-up of the electronic states", "method": {"name": "r²SCAN, with Löwdin's projections of the states", "program": "our DFT code", "known_error": "In our tests on 61 crystals, our DFT code and VASP agreed within 0.05 eV on a centre and 1 point on a share nine times in ten, but another choice of orbitals often changes a share by 10 to 60% of itself, and typically moves a centre by 0.1 eV, or by 0.3 for an early metal's d and 0.7 for a metal's p."}, "notes": ["Our DFT code projects the states on free atoms' orbitals, made orthogonal by Löwdin's method, and our own script averages over energy, so counts and shares are approximate.", "A shell's centre is the mean energy of the middle 80% of its filled states, over all its element's atoms, and its marks are the means around their 10% and 90% points. Its count includes its share of the bonds, so a formally empty shell has one too.", "Energies are from the Fermi level, and states are counted down to −17 eV. A shell may have gaps between its marks, so its centre is a mean and needn't be a level. Weight in a distant band can pull a mark far out, and the centre too.", "Densities of states are of both spins, and are converged to about 5%, except beside narrow peaks and in dips. Those at the Fermi level are averaged over about 0.1 eV, so beside a steep edge they take in its tail.", "The rest of the states lies in shells that aren't named, such as most elements' outer s, or in no orbital, as between the atoms. Most metals' empty p shells aren't projected on, so their neighbours' counts and shares take in part of that weight.", "These states are calculated without spin–orbit coupling, which would split Ta 5d."], "caution": "The crystal's structure or ground state is in some doubt; see the notes after the results.", "structure": {"cell": {"a": 5.16, "b": 8.943, "c": 5.154, "beta": 109.47}, "sites": [["Ta", "2a", 0, 0, 0], ["V", "2d", 0, 0.5, 0.5], ["V", "4g", 0, 0.3332, 0], ["V", "4h", 0, 0.1693, 0.5], ["C", "4i", 0.2564, 0, 0.7468], ["C", "8j", 0.2447, 0.3301, 0.7441]], "relaxed_in": "r²SCAN", "starting_structure": "a calculated one from the Alexandria database"}, "values": {"filled_shells": {"Ta 5d": {"electrons_per_atom": 3.8, "centre_eV": null, "lower_mark_eV": null, "upper_mark_eV": -1.8}, "V 3d": {"electrons_per_atom": 3.7, "centre_eV": -3.67, "lower_mark_eV": null, "upper_mark_eV": -0.5}, "C 2p": {"electrons_per_atom": 3.3, "centre_eV": -4.55, "lower_mark_eV": -6.6, "upper_mark_eV": -2.1}}, "states_at_the_fermi_level_per_eV_per_atom": 0.42, "mean_states_per_eV_per_atom_in_ranges_from_the_fermi_level": {"−1.5 to 0 eV": 0.33, "−0.3 to 0 eV": 0.5, "0 to 0.3 eV": 0.47, "0 to 1.5 eV": 0.87}, "shares_at_the_fermi_level_percent": {"V 3d": 78, "C 2p": 14, "Ta 5d": 5, "the rest": 2}, "states_at_the_fermi_level_per_eV_per_atom_of_its_element": {"Ta 5d": 0.25, "V 3d": 0.78, "C 2p": 0.12}}, "ground_state": {"method": "r²SCAN", "program": "our DFT code", "energy_above_hull_meV_per_atom": 84, "magnetic_order": "antiferromagnetic"}, "notes_on_the_results": {"notes": ["Part of Ta 5d lies far down, among the s bands, which pull its lower mark down to −12.1 eV, and can pull its centre too, which comes out at −5.50 eV, so neither is given as a value.", "Part of V 3d lies far down, among the s bands, which pull its lower mark down to −8.3 eV, so that isn't given as a value.", "Within 1.5 eV of the Fermi level the density of states, per eV and atom and averaged over about 0.1 eV, is highest (1.28) at +1.15 eV. Within 1.5 eV of the Fermi level it is lowest (0.14) at the lower end of that range.", "The remaining notes are on the crystal's structure and ground state.", "DFT often gives a metal weak moments that the real one lacks, so this one's may not be real."]}, "run_times": {"this_property": ["Our DFT code, r²SCAN single point with density of states (24 atoms, 245 k-points, 1,512-point k-mesh for the density of states, spin-polarised): 6.9 min on 16 vCPUs (AMD EPYC)."]}}